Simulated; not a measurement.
{"formula": "C12H12EuNaO12", "space_group": "C222_1", "property": "band gap", "method": {"name": "HSE06, without phonons or spin–orbit coupling", "program": "dft", "known_error": "We have no test on trivalent europium, whose empty 4f level may set the gap, and in our tests on three chalcogenides of divalent europium, whose gaps start from 4f levels, HSE06 was 1 to 1.5 eV narrower than the measured gap."}, "notes": ["HSE06 with spin–orbit coupling isn't set up here for magnets.", "Spin–orbit coupling, which is left out, splits a partly filled f shell, and may change this gap markedly.", "Coordinates of k are in the reciprocal axes of the conventional cell.", "The remaining notes are on the crystal's structure and ground state.", "r²SCAN puts Eu's filled 4f levels too high, which narrows the gap of a compound of divalent Eu or closes it, and its volume can be 5% too small. It also binds trivalent Eu too weakly, by about 0.6 eV for each Eu atom beyond its usual error, in our test against measurement.", "r²SCAN+rVV10 can choose the wrong magnetic order, or give one to a crystal that really has none."], "caution": "The crystal's structure or ground state is in some doubt; see the notes after the results.", "structure": {"cell": {"a": 6.805, "b": 30.416, "c": 7.496}, "sites": [["Na", "4b", 0, 0.1404, 0.25], ["Eu", "4b", 0, 0.6944, 0.25], ["H", "8c", 0.1203, 0.1045, 0.5978], ["H", "8c", 0.1124, 0.3478, 0.3769], ["H", "8c", 0.107, 0.1002, 0.9134], ["H", "8c", 0.2227, 0.2886, 0.23], ["H", "8c", 0.1865, 0.0494, 0.2256], ["H", "8c", 0.1866, 0.0324, 0.7763], ["C", "4b", 0, 0.4136, 0.25], ["C", "4b", 0, 0.4627, 0.25], ["C", "4b", 0, 0.554, 0.25], ["C", "4b", 0, 0.6027, 0.25], ["C", "8c", 0.0909, 0.2847, 0.3118], ["C", "8c", 0.1044, 0.2417, 0.4141], ["C", "8c", 0.1769, 0.4857, 0.2642], ["C", "8c", 0.1774, 0.4688, 0.7366], ["O", "8c", 0.012, 0.1012, 0.5151], ["O", "8c", 0.0396, 0.241, 0.5699], ["O", "8c", 0.0774, 0.3194, 0.4376], ["O", "8c", 0.1598, 0.3935, 0.281], ["O", "8c", 0.1611, 0.3764, 0.739], ["O", "8c", 0.1776, 0.2089, 0.3347]], "relaxed_in": "r²SCAN+rVV10", "starting_structure": "a measured one from the Crystallography Open Database"}, "values": {"band_gap_eV": 2.29, "gap_type": "direct", "valence_top_at": "zone-boundary point k = (0, 1, 0)", "conduction_bottom_at": "zone-boundary point k = (0, 1, 0)", "least_direct_gap_eV": 2.29, "band_gap_with_spin_orbit_eV": null}, "ground_state": {"method": "r²SCAN+rVV10", "program": "dft", "energy_above_hull_meV_per_atom": 141, "band_gap_eV": 0.38, "magnetic_order": "ferromagnetic", "kind_of_order_is_decided_in_this_method": false}, "notes_on_the_results": {"notes": ["Both edges belong to the majority spin.", "The remaining notes are on the crystal's structure and ground state.", "Its Eu has a moment of about 6 μB, which marks it as trivalent, or nearly so. The real trivalent ion has no moment in its ground state, since its orbital moment, which is left out here, cancels its spin. r²SCAN+rVV10 also puts its one empty majority-spin 4f level at or just above the Fermi level, which closes any real gap or makes it far too narrow.", "The magnetic order is undecided, since the lowest states are too close to rank with confidence."]}, "run_times": {"this_property": ["HSE06 single point with band energies (76 atoms, 15 k-points, bands at 5 k-points, spin-polarised): 2.0 min on 32 vCPUs (AMD EPYC)."]}}